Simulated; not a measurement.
{"formula": "C16H20FeLiN", "space_group": "P-1", "property": "orbital make-up of the electronic states", "method": {"name": "r²SCAN+rVV10, with Löwdin's projections of the states", "program": "our DFT code", "known_error": "In our tests on 61 crystals, our DFT code and VASP agreed within 0.05 eV on a centre and 1 point on a share nine times in ten, but another choice of orbitals often changes a share by 10 to 60% of itself, and typically moves a centre by 0.1 eV, or by 0.3 for an early metal's d and 0.7 for a metal's p."}, "notes": ["Our DFT code projects the states on free atoms' orbitals, made orthogonal by Löwdin's method, and our own script averages over energy, so counts and shares are approximate.", "A shell's centre is the mean energy of the middle 80% of its filled states, over all its element's atoms, and its marks are the means around their 10% and 90% points. Its count includes its share of the bonds, so a formally empty shell has one too.", "Energies are from the valence-band top, and states are counted down to −12 eV. A shell may have gaps between its marks, so its centre is a mean and needn't be a level. Weight in a distant band can pull a mark far out, and the centre too.", "The shares of the highest filled and the lowest empty state are means over any states that are degenerate with them. Those within 0.3 eV can differ, since a flatter band nearby can outweigh that state.", "The rest of the states lies in shells that aren't named, such as most elements' outer s, or in no orbital, as between the atoms. Most metals' empty p shells aren't projected on, so their neighbours' counts and shares take in part of that weight.", "The remaining notes are on the crystal's structure and ground state.", "In a crystal of molecules, the gap in r²SCAN+rVV10 was typically 35 to 45% narrower than by G₀W₀ in our tests."], "caution": "Some of these results are doubtful; see the notes after them.", "structure": {"cell": {"a": 7.375, "b": 9.183, "c": 10.287, "alpha": 107.33, "beta": 98.28, "gamma": 101.74}, "sites": [["Li", "2i", 0.0702, 0.1074, 0.4654], ["Fe", "2i", 0.2583, 0.3096, 0.7309], ["C", "2i", 0.0001, 0.1361, 0.6598], ["C", "2i", 0.0266, 0.7075, 0.2903], ["C", "2i", 0.0742, 0.3751, 0.8513], ["C", "2i", 0.0867, 0.6909, 0.6873], ["C", "2i", 0.1055, 0.1537, 0.2041], ["C", "2i", 0.1241, 0.1259, 0.778], ["C", "2i", 0.1662, 0.2694, 0.895], ["C", "2i", 0.1977, 0.9824, 0.7729], ["C", "2i", 0.3574, 0.966, 0.6922], ["C", "2i", 0.3789, 0.8564, 0.1008], ["C", "2i", 0.385, 0.4081, 0.6014], ["C", "2i", 0.41, 0.253, 0.5824], ["C", "2i", 0.4613, 0.5942, 0.1872], ["C", "2i", 0.4647, 0.8938, 0.255], ["C", "2i", 0.465, 0.5023, 0.7441], ["C", "2i", 0.4988, 0.7503, 0.2856], ["N", "2i", 0.033, 0.8396, 0.7068], ["H", "2i", 0.0422, 0.4057, 0.3471], ["H", "2i", 0.0448, 0.1567, 0.1009], ["H", "2i", 0.0818, 0.495, 0.9135], ["H", "2i", 0.1111, 0.6572, 0.3513], ["H", "2i", 0.1502, 0.0451, 0.1894], ["H", "2i", 0.1674, 0.6877, 0.7847], ["H", "2i", 0.1698, 0.6695, 0.6075], ["H", "2i", 0.2288, 0.2552, 0.2533], ["H", "2i", 0.2574, 0.2961, 0.9959], ["H", "2i", 0.2518, 0.9878, 0.8804], ["H", "2i", 0.2356, 0.7783, 0.0711], ["H", "2i", 0.298, 0.9422, 0.5814], ["H", "2i", 0.3208, 0.4475, 0.5214], ["H", "2i", 0.3709, 0.9652, 0.08], ["H", "2i", 0.3592, 0.9318, 0.3133], ["H", "2i", 0.3723, 0.1547, 0.4847], ["H", "2i", 0.405, 0.8624, 0.6985], ["H", "2i", 0.3976, 0.5581, 0.0775], ["H", "2i", 0.4646, 0.7997, 0.0335], ["H", "2i", 0.4659, 0.6244, 0.7923]], "relaxed_in": "r²SCAN+rVV10", "starting_structure": "a measured one from the Crystallography Open Database"}, "values": {"filled_shells": {"Fe 3d": {"electrons_per_atom": 6.7, "centre_eV": -0.74, "lower_mark_eV": -3.8, "upper_mark_eV": -0.1}, "C 2p": {"electrons_per_atom": 2.9, "centre_eV": -5.52, "lower_mark_eV": -9.3, "upper_mark_eV": -1.9}, "N 2p": {"electrons_per_atom": 3.3, "centre_eV": -4.92, "lower_mark_eV": -8.6, "upper_mark_eV": -1.8}, "H 1s": {"electrons_per_atom": 0.7, "centre_eV": -6.45, "lower_mark_eV": -10.1, "upper_mark_eV": -3.7}}, "shares_within_0.3_eV_of_the_valence_band_top_percent": {"Fe 3d": 74, "C 2p": 22, "H 1s": 1, "the rest": 4}, "shares_within_0.3_eV_of_the_conduction_band_bottom_percent": {"Fe 3d": 53, "C 2p": 39, "H 1s": 3, "the rest": 6}, "shares_of_the_highest_filled_state_percent": {"Fe 3d": 50, "C 2p": 38, "H 1s": 1, "the rest": 11}, "shares_of_the_lowest_empty_state_percent": {"Fe 3d": 53, "C 2p": 37, "H 1s": 3, "the rest": 7}}, "ground_state": {"method": "r²SCAN+rVV10", "program": "our DFT code", "energy_above_hull_meV_per_atom": 172, "magnetic_order": "none"}, "notes_on_the_results": {"notes": ["What a shell has below the lowest energy that is counted, as in the 2s bands of N, O and F, is left out, so its count can be short. That limit may run through a band here, so the marks and centres of H 1s may depend on it.", "The remaining notes are on the crystal's structure and ground state.", "Its volume ends 5% smaller than in the measured structure from which it began. The calculation leaves out thermal and zero-point expansion."]}, "run_times": {"this_property": ["Our DFT code, r²SCAN+rVV10 single point with density of states (78 atoms, 36 k-points, 336-point k-mesh for the density of states): 4.0 min on 16 vCPUs (Intel Xeon)."]}}